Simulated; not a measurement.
{"formula": "VCrAs4", "space_group": "Cm", "property": "altermagnetism and spin splitting", "method": {"name": "r²SCAN", "program": "dft", "known_error": "Its classing of a given order agreed with a second analysis for all 137 antiferromagnets in our tests, so it is as sure as the calculated order and structure."}, "notes": ["In the calculated order, spins are opposed in half of the Cr–Cr pairs at 3.34 Å and in 3/4 at 4.80 Å. The real crystal's pattern can be another.", "The remaining notes are on the crystal's structure and ground state.", "r²SCAN puts the magnetic metals Cr, Fe and Co too low in energy beside many of their compounds, so one that has been made can seem unstable, most of all where that element is among its competing phases.", "A non-collinear magnetic order, of which none was calculated, may be lower.", "r²SCAN can give a metal moments that are too large, or that the real one lacks, and can choose the wrong order."], "caution": "The crystal's structure or ground state is in some doubt; see the notes after the results.", "structure": {"cell": {"a": 8.997, "b": 3.337, "c": 7.46, "beta": 120.05}, "sites": [["V", "2a", 0, 0, 0], ["Cr", "2a", 0.3138, 0, 0.3974], ["As", "2a", 0.0054, 0, 0.6597], ["As", "2a", 0.3017, 0, 0.7314], ["As", "2a", 0.5574, 0, 0.2928], ["As", "2a", 0.7484, 0, 0.0895]], "relaxed_in": "r²SCAN", "starting_structure": "a calculated one from the Open Quantum Materials Database"}, "values": {"is_altermagnet": false, "largest_spin_moment_within_a_sphere_μB": 2.19}, "ground_state": {"method": "r²SCAN", "program": "dft", "energy_above_hull_meV_per_atom": 105, "magnetic_order": "antiferromagnetic"}, "notes_on_the_results": {"notes": ["It isn't an altermagnet, since a translation takes one spin's atoms to the other's, which makes the two spins' bands the same at every k-point. None of the orders that were searched is one.", "The remaining notes are on the crystal's structure and ground state.", "In its magnetic order, a distortion shifts atoms by up to 0.08 Å, which is averaged out in the structure that is given."]}}